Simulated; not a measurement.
{"formula": "K2Sc2USe6", "space_group": "C2/m", "property": "effective masses", "method": {"name": "r²SCAN+rVV10 without spin–orbit coupling or phonons, as the bare bands' conductivity masses, averaged over each edge's carriers at 300 K", "program": "The DFT code and BoltzTraP2 26.3.1"}, "notes": ["A carrier's mass is the harmonic mean over directions.", "The distance to the next band is the least at one k-point, among the states within 0.1 eV of the edge.", "The masses are averaged over magnetic domains.", "The moments are held in their order, which a real crystal may have lost at 300 K. Another order, even of nearly the same energy, can halve or double a heavy mass.", "Values are capped at 50 mₑ. A heavier mass is only rough, and the interpolation's noise can make it far too light.", "In reality an actinide's 5f bands are much changed by spin–orbit coupling and by correlation, which are left out, so the figures for any edge that is made of them are only a rough guide.", "The remaining notes are on the crystal's structure and ground state.", "A partly filled 5f shell has several states in r²SCAN, and a calculation can end in one that is up to 0.1 eV per atom above the lowest, with another gap and another ranking of the magnetic orders.", "The ground state's moments on uranium are the spins alone, without the orbital moments that spin–orbit coupling brings. The real moments on uranium, and their order, may be quite different, or they may vanish.", "r²SCAN puts the filled 5f levels of uranium too high and the empty ones too low, so the real gap may be much wider than r²SCAN's.", "With spin–orbit coupling a gap in r²SCAN+rVV10 is usually too narrow, so it needn't be nearer the real one than the gap without.", "r²SCAN+rVV10 can choose the wrong magnetic order, or give one to a crystal that really has none."], "caution": "Some of these results are doubtful; see the notes after them.", "values": {"electron_mass_mₑ": 15, "electron_masses_by_direction_mₑ": {"along a": 9.4, "along b": 11, "normal to the ab plane": "over 50"}, "electron_density_of_states_mass_mₑ": 11, "effective_density_of_conduction_states_at_300_K_per_cm3": 9.6e+20, "distance_to_the_next_conduction_band_of_its_spin_eV": 0.15, "hole_mass_mₑ": 5.2, "hole_masses_by_direction_mₑ": {"along b": 3.4, "along a": 3.6, "normal to the ab plane": "over 50"}, "hole_density_of_states_mass_mₑ": 5.3, "effective_density_of_valence_states_at_300_K_per_cm3": 3e+20, "distance_to_the_next_valence_band_of_its_spin_eV": 0.0}, "structure": {"cell": {"a": 6.931, "b": 11.984, "c": 7.996, "beta": 106.4}, "sites": [["K", "4g", 0, 0.1649, 0], ["Sc", "4h", 0, 0.334, 0.5], ["U", "2c", 0, 0, 0.5], ["Se", "4i", 0.2817, 0, 0.3011], ["Se", "8j", 0.2374, 0.1715, 0.6978]], "relaxed_in": "r²SCAN+rVV10", "starting_structure": "a calculated one from the Alexandria database"}, "ground_state": {"method": "r²SCAN+rVV10", "program": "dft", "energy_above_hull_meV_per_atom": 2, "magnetic_order": "antiferromagnetic", "kind_of_order_is_decided_in_this_method": false}, "notes_on_the_results": {"notes": ["Electrons: 9.45 mₑ along a, 11.4 along b and 330 normal to the ab plane, with a harmonic mean of 15.2. Their density-of-states mass, with all bands and valleys, is 11.3 mₑ. At the edge's own wavevector, the next band of its spin lies 0.25 eV higher. Among the states within 0.1 eV of the edge, that vertical distance falls to about 0.15 eV.", "Holes: 3.38 mₑ along b, 3.56 along a and 420 normal to the ab plane, with a harmonic mean of 5.18. Their density-of-states mass, with all bands and valleys, is 5.26 mₑ. At the edge's own wavevector, the next band of its spin lies 0.08 eV lower. Among the states within 0.1 eV of the edge, that vertical distance falls to zero.", "The gap of these bands, 0.84 eV, is well under HSE06's, 2.35, so their edges may be other states than the real ones, or have other shapes.", "The magnetic cell is twice as large as the crystal's primitive cell. That folds the bands, so the next band can be the same one, brought from another wavevector.", "The remaining notes are on the crystal's structure and ground state.", "The magnetic order is undecided, since the orders that were compared may have ended in different structures or states.", "The ground state's band edges weren't searched for again with spin–orbit coupling, so its gap with that may be too wide."], "on_the_method": {"known_error": "We have no test on magnets or on bands as narrow as its electrons' and holes', whose masses depend strongly on the functional, and whose real carriers often hop as small polarons."}}, "run_times": {"this_property": ["r²SCAN+rVV10 single point with band energies, 6 runs (22 atoms, 72 k-points, spin-polarised): from 2.1 min (bands at 1 k-point) to 8.2 min (bands at 320 k-points) on 16 vCPUs (Intel Xeon), summing to 28 min.", "BoltzTraP2, band interpolation and Boltzmann transport (22 atoms, 12 bands, 372 irreducible k-points): 6 s on 4 vCPUs (Intel Xeon).", "Together these used 7.5 vCPU-hours."]}}